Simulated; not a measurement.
{"formula": "Mg(H2PO2)2·6H2O", "space_group": "P4_2/nmc", "property": "effective masses", "method": {"name": "r²SCAN+rVV10 without spin–orbit coupling or phonons, as the bare bands' conductivity masses, averaged over each edge's carriers at 300 K", "program": "The DFT code and BoltzTraP2 26.3.1"}, "notes": ["A carrier's mass is the harmonic mean over directions.", "The distance to the next band is the least at one k-point, among the states within 0.1 eV of the edge.", "The remaining notes are on the crystal's structure and ground state.", "In a crystal of molecules, the gap in r²SCAN+rVV10 was typically 35 to 45% narrower than by G₀W₀ in our tests."], "caution": "Some of these results are doubtful; see the notes after them.", "values": {"electron_mass_mₑ": 1.4, "electron_masses_by_direction_mₑ": {"in the ab plane": 0.97, "along c": 16}, "electron_density_of_states_mass_mₑ": 2.1, "effective_density_of_conduction_states_at_300_K_per_cm3": 7.4e+19, "conduction_bottom_at": "Γ", "distance_to_the_next_conduction_band_eV": 0.0, "hole_mass_mₑ": 6.2, "hole_masses_by_direction_mₑ": {"in the ab plane": 6.7, "along c": 5.3}, "hole_density_of_states_mass_mₑ": 7.2, "effective_density_of_valence_states_at_300_K_per_cm3": 4.8e+20, "valence_top_at": "M", "distance_to_the_next_valence_band_eV": 0.0}, "structure": {"origin_choice": 2, "cell": {"a": 7.128, "c": 10.392}, "sites": [["Mg", "2a", 0.75, 0.25, 0.75], ["H", "8g", 0.25, 0.0942, 0.5767], ["H", "8g", 0.25, 0.6373, 0], ["H", "16h", 0.064, 0.0439, 0.8069], ["P", "4d", 0.25, 0.25, 0.4938], ["O", "4c", 0.75, 0.25, 0.5542], ["O", "8f", 0.0456, 0.9544, 0.25], ["O", "8g", 0.25, 0.0695, 0.9155]], "relaxed_in": "r²SCAN+rVV10", "starting_structure": "a measured one from the Crystallography Open Database"}, "ground_state": {"method": "r²SCAN+rVV10", "program": "dft", "energy_above_hull_meV_per_atom": 34, "magnetic_order": "none"}, "notes_on_the_results": {"notes": ["Two bands meet at the valence top, to within 5 meV."], "on_the_method": {"known_error": "We have no test on crystals of molecules or on bands as narrow as its holes', whose masses depend strongly on the functional, and whose real carriers often hop as small polarons."}}, "run_times": {"this_property": ["r²SCAN+rVV10 single point with band energies, 5 runs (58 atoms, 36 k-points): from 9 s (bands at 18 k-points) to 58 s (bands at 320 k-points) on 16 vCPUs, summing to 2.7 min.", "BoltzTraP2, band interpolation and Boltzmann transport (58 atoms, 10 bands, 195 irreducible k-points): 4 s on 4 vCPUs (AMD EPYC).", "Together these used 43 vCPU-minutes."]}}